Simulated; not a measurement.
{"title": "the dangling bond of (*C)₃Si• taking Cl from CCl₄, on 4H-SiC(0001), with one H on each top Si atom", "sort": "a dangling bond's halogenation", "process": "chemical etching, by neutral molecules or atoms in a vacuum, with no ions, light or solvent", "equation": "(*C)₃Si• + CCl₄(g) → (*C)₃SiCl + CCl₃(g)", "notation": "A star marks an atom that is bound to the rest of the solid, a dot a dangling bond, and (g) one molecule or atom in the gas.", "surface": "4H-SiC(0001), with one H on each top Si atom. On the reacting Si atom, H was taken off, which leaves a dangling bond.", "molecules": ["CCl₄, carbon tetrachloride"], "series": [{"series": "A dangling bond takes a halogen from a molecule (the surface: 4H-SiC(0001), with one H on each top Si atom; the site: 1; the atom's end groups: none; the atom's bonds to the solid: 3)", "what_changes": "the etchant", "here": "CCl₄"}, {"series": "A dangling bond takes a halogen from a molecule (the etchant: CCl₄; the atom's end groups: none; the atom's bonds to the solid: 3)", "what_changes": "the surface and its site", "here": "4H-SiC(0001), with one H on each top Si atom; site 1; (*C)₃Si"}], "method": {"slab": "The slab was cut from the bulk crystal, with 4 bilayers and an H-capped back. The lowest bilayer and its H are held. For this record DFT relaxed all but the 36 held atoms of the slab's 119 (Si₄₈C₄₈H₂₃), in a periodic cell of 10.65 by 10.65 Å at 120° (0.98 nm²) that is 27.5 Å high. The cell's sides and the held atoms' places were set beforehand, with our DFT code, another plane-wave PAW code.", "dft": "Plane-wave PAW DFT in VASP 6.6.1, with a cutoff of 500 eV, the Γ point alone, Gaussian smearing of 0.01 eV and a dipole correction. Each gas is one molecule in a box, at the same cutoff. The PAW datasets are VASP's C_GW_new, Cl_h, H_GW and Si, whose projectors are applied in real space on slabs. Structures were converged on r²SCAN+rVV10's own forces, to 0.03 eV/Å unless a doubt says otherwise, by our optimiser, in which a learned potential only chooses the next point. Each energy is then a single point from a fresh start, with its total moment held at a whole number. Where a closed shell on a slab had orbitals that polarise easily, or a narrow gap, a start with opposed moments was tried too, and a triplet if that won, if the gap was narrow or, in r²SCAN+rVV10, if one atom had filled and empty levels close together. A molecule with a small gap was tried at other total moments. Other methods began from r²SCAN+rVV10's moments, and on a slab kept an open shell's total. The lowest state is given, and that search can miss a lower one. The values in HSE06-D3(BJ), rev-vdW-DF2 and RPBE are such single points on r²SCAN+rVV10's structures, and not those methods' own minima or saddles. RPBE has no dispersion term, so can put a state that dispersion binds, as it does a large adsorbed molecule, far too high. Short launches in RPBE start each run, seed its spins, and print the charges of r²SCAN+rVV10's orbitals, which they then hold still. Their energies and forces, of which VASP can warn, aren't used. HSE06's exact exchange is on VASP's coarser grid (PRECFOCK = Fast), which by an estimate puts about 1% of such cases off by 0.02 to 0.05 eV, or over 10% of a small value.", "search": "Paths were searched with the potential PET-MAD (PET-MAD-S 1.6, learned from r²SCAN without spin), with D3(BJ) added. From 1 choice of reacting atoms it relaxed 80 poses with the bonds half made, tried to climb from 11 of them to saddles, and drove the bonds from 10 other starts, and found 10 paths, repeats included. One of the lowest paths was then tried in DFT. A lower path, or another reaction altogether, may exist. Any barrier between the gas and the path's start wasn't searched for in DFT. Beside those counts, a second search from 32 new starts, with another learned potential, offered DFT two further paths. The lowest product was also sought by a second search, from new starts.", "clusters": "A value “on a cluster” is the slab's in HSE06-D3(BJ), plus the named method's less HSE06-D3(BJ)'s on C4H9Cl4Si, which is cut from each structure around the reacting atoms, with H on its 9 cut bonds. A gas is its own cluster. Those runs are PySCF's, all-electron and scalar-relativistic (X2C), with density fitting and no counterpoise correction. The functionals are in x2c-TZVPPall with added diffuse functions, and the VV10 and rVV10 terms are evaluated on densities that were converged without them. CCSD(T) is on restricted Hartree–Fock orbitals in x2c-TZVPPall, with a frozen core, and without the empty natural orbitals that MP2 and HSE06 hardly fill. MP2 adds those orbitals and the step to x2c-QZVPPall with diffuse functions, without extrapolating. Whatever the cluster leaves out, such as most of a molecule's binding by dispersion, stays the hybrid's. As a test of the cut, the change from r²SCAN+rVV10 to HSE06-D3(BJ) in the reaction energy differs by 0.11 eV between cluster and slab, or 6% of that value. In six steps of deposition, ωB97M-V's values on a cluster lay a mean 0.07 eV (6%) from its values on the whole slab in our DFT code, mostly binding more, and 0.19 eV (25%) for one adsorption.", "zero_point_terms": "They are harmonic, from the vibrations of 9 atoms at and around the reacting bonds, with all the others held. DFT's are from central differences of 0.03 Å, which soften the turning of an X–H, so that a free H₂'s or HF's reads up to about 200i cm⁻¹. "}, "known_errors": ["For five abstractions of H from silanes and germane by H or Br atoms in the gas, whose measured activation energies are 0.03 to 0.22 eV, r²SCAN+rVV10 and HSE06-D3(BJ) gave no barrier, and CCSD(T) on r²SCAN+rVV10's paths was 67% too low, so all missed our mark. These checks, and any counts of repeated searches, are from calculations in our DFT code, another code. The quickest 26 of 28 steps that were searched afresh in both codes had the same sort of outcome, though in one a search found only a part of the path. Their r²SCAN+rVV10 barriers and other energies differed by a mean 0.018 eV (under 2%), and by at most 0.05 eV but for two reaction energies (0.13 and 0.28 eV), whose searches probably found different products. The other 2 weren't compared.", "In a random 44 steps with a whole barrier, a harder search from another seed moved that by a mean 0.04 eV (3%), and lowered no highest saddle by over 0.05 eV, but in two it found only a barrier 0.3 or 0.5 eV (5 or 48%) higher. Of eight with a partial or stray path, it lowered one by 1.05 eV (75% of those barriers' mean). Of 11 with no barrier, it gave a saddle in one. ", "Energies are electronic ones, extrapolated to no smearing, with no zero-point, thermal or entropy terms and no spin–orbit coupling. They hold for this slab and coverage, and the slab's size wasn't varied for this case."], "doubts": ["Semilocal DFT spreads an unpaired electron too widely, which usually lowers a radical's barriers, and can remove them."], "reacting_bonds": {"mechanism_searched": "The reacting Si atom takes Cl from the molecule, whose rest leaves as a radical.", "site_and_mechanism": "directly", "bonds_to_form": ["Si85–Cl121"], "bonds_to_break": ["Cl121–C120"]}, "outcome": "No barrier was found along this path. DFT followed it downhill to the reacted state. It starts 0.32 eV below the reactants apart, with the gas's nearest atom 3.2 Å from one of the surface's. The step's largest rise is from the path's end to the products apart.", "values": [{"quantity": "barrier from the path's start to its end", "definition": "No saddle was found, in r²SCAN+rVV10. The other methods didn't test that.", "eV": {"r²SCAN+rVV10": 0.0}}, {"quantity": "largest rise", "definition": "Each method's own largest rise from one state to a later one, between the reactants and the products, among the states that it calculated. In r²SCAN+rVV10 it's from the path's end to the products apart.", "eV": {"r²SCAN+rVV10": 0.27, "CCSD(T) on a cluster": 0.35, "HSE06-D3(BJ)": 0.36, "rev-vdW-DF2": 0.27, "RPBE": 0.0, "ωB97M-V on a cluster": 0.35}, "agreement": "The slab's 3 methods with dispersion span 0.09 eV, or 33% of r²SCAN+rVV10's value.", "zero_point_term_to_add_eV": {"r²SCAN+rVV10": -0.01}}, {"quantity": "reaction energy", "definition": "The energy of the products apart less that of the reactants apart. It's negative where the step releases energy. The surface after was relaxed from this path's end, and may not be in its lowest form.", "eV": {"r²SCAN+rVV10": -2.04, "CCSD(T) on a cluster": -2.06, "HSE06-D3(BJ)": -2.1, "rev-vdW-DF2": -1.8, "RPBE": -1.64, "ωB97M-V on a cluster": -2.15}, "agreement": "The slab's 3 methods with dispersion agree on the sign, and span 0.30 eV, or 15% of r²SCAN+rVV10's value. RPBE, without dispersion, has the same sign as r²SCAN+rVV10.", "zero_point_term_to_add_eV": {"r²SCAN+rVV10": 0.0}}, {"quantity": "reaction energy before anything leaves", "definition": "The energy of the path's end less that of the reactants apart.", "eV": {"r²SCAN+rVV10": -2.31, "CCSD(T) on a cluster": -2.41, "HSE06-D3(BJ)": -2.46, "rev-vdW-DF2": -2.08, "RPBE": -1.5, "ωB97M-V on a cluster": -2.5}, "agreement": "The slab's 3 methods with dispersion agree on the sign, and span 0.38 eV, or 16% of r²SCAN+rVV10's value. RPBE, without dispersion, has the same sign as r²SCAN+rVV10.", "zero_point_term_to_add_eV": {"r²SCAN+rVV10": 0.01}}, {"quantity": "desorption energy of what leaves", "definition": "The energy of the products apart less that of the path's end. It includes the surface's relaxation afterwards, and no barrier to it was searched for.", "eV": {"r²SCAN+rVV10": 0.27, "CCSD(T) on a cluster": 0.35, "HSE06-D3(BJ)": 0.36, "rev-vdW-DF2": 0.27, "RPBE": -0.13, "ωB97M-V on a cluster": 0.35}, "agreement": "The slab's 3 methods with dispersion agree on the sign, and span 0.09 eV, or 33% of r²SCAN+rVV10's value. RPBE, without dispersion, has the opposite sign to r²SCAN+rVV10.", "zero_point_term_to_add_eV": {"r²SCAN+rVV10": -0.01}}], "notes": ["A separate search over sites and conformers found no product of this equation alone that lies more than 0.05 eV below this path's."], "states": {"about": "All of these are r²SCAN+rVV10's, unless a key names another method. An atom's number is its place in the cell, and a bonded neighbour is any atom within about 1.3 times the sum of the covalent radii, which at a saddle can be a mere contact. Energies count from the surface before the step, with any arriving gas far away. An atom's moment is that within its Voronoi cell. A slab's gap and edges are those of the whole thin slab at its k-points, surface states and underside included, so they aren't the material's own. Where a molecule has no bound empty level, its LUMO is a state of its box. The dipole is the whole cell's, and is positive where its positive end is on top. Bader's charges are from VASP's smooth valence density, in basins that critic2 found, and in tests lay up to 0.23 e from those of our DFT code (about 6% of Si's, and 10% of H's). ", "in_order": [{"state": "the surface before the step", "is": "a minimum", "bonded_neighbours_Å": {"Si85": "C82 1.88, C73 1.88, C83 1.88"}, "bader_charges_e": {"Si85": 2.06}, "moments_muB": {"cell": 1.0, "Si85": 0.64}, "gap_eV": {"r²SCAN+rVV10": 1.74, "HSE06-D3(BJ)": 2.21}, "band_edges_from_the_vacuum_eV": {"r²SCAN+rVV10": {"highest_filled": -5.37, "lowest_empty": -3.63}, "HSE06-D3(BJ)": {"highest_filled": -5.63, "lowest_empty": -3.42}}, "dipole_e_Å": -1.04}, {"state": "the arriving gas", "is": "a molecule of CCl₄", "lengths_Å": {"Cl121–C120": 1.77}, "bonded_neighbours_Å": {"C120": "Cl124 1.77, Cl123 1.77, Cl121 1.77, Cl122 1.77", "Cl121": "C120 1.77"}, "bader_charges_e": {"C120": 0.5, "Cl121": -0.12}, "homo_lumo_gap_eV": {"r²SCAN+rVV10": 5.34, "HSE06-D3(BJ)": 6.58}}, {"state": "the path's start", "is": "no minimum, but the point from which DFT's free relaxation began, as the potential's search placed it", "energy_eV": -0.32, "lengths_Å": {"Si85–Cl121": 3.36, "Cl121–C120": 1.8}}, {"state": "the path's end", "is": "a minimum", "energy_eV": -2.31, "lengths_Å": {"Si85–Cl121": 2.07, "Cl121–C120": 3.62}, "bonded_neighbours_Å": {"Si85": "C82 1.87, C73 1.87, C83 1.87, Cl121 2.07", "C120": "Cl123 1.71, Cl124 1.71, Cl122 1.71", "Cl121": "Si85 2.07"}, "bader_charges_e": {"Si85": 2.79, "C120": 0.35, "Cl121": -0.76}, "moments_muB": {"cell": 1.0, "C120": 0.67, "Cl123": 0.11}, "gap_eV": {"r²SCAN+rVV10": 2.19, "HSE06-D3(BJ)": 2.99}, "dipole_e_Å": -1.08}, {"state": "the surface after the step", "is": "a minimum", "lengths_Å": {"Si85–Cl121": 2.07}, "bonded_neighbours_Å": {"Si85": "C82 1.87, C83 1.87, C73 1.87, Cl121 2.07", "Cl121": "Si85 2.07"}, "bader_charges_e": {"Si85": 2.79, "Cl121": -0.76}, "gap_eV": {"r²SCAN+rVV10": 2.82, "HSE06-D3(BJ)": 3.42}, "band_edges_from_the_vacuum_eV": {"r²SCAN+rVV10": {"highest_filled": -6.28, "lowest_empty": -3.46}, "HSE06-D3(BJ)": {"highest_filled": -6.67, "lowest_empty": -3.25}}, "dipole_e_Å": -1.12}, {"state": "the leaving gas", "is": "a molecule of CCl₃", "bonded_neighbours_Å": {"C120": "Cl124 1.71, Cl123 1.71, Cl122 1.71"}, "bader_charges_e": {"C120": 0.35}, "moments_muB": {"molecule": 1.0, "C120": 0.68, "Cl122": 0.11, "Cl123": 0.11, "Cl124": 0.11}, "homo_lumo_gap_eV": {"r²SCAN+rVV10": 2.53, "HSE06-D3(BJ)": 3.22}}]}, "structures": {"about": "Positions in Å of the reacting groups and the atoms that hold them, with the vacuum along +z. The minima and saddles are r²SCAN+rVV10's. The slab is periodic in its plane, so two bonded atoms may be printed a cell apart.", "the path's start": "C73 -0.88 4.61 14.66; C82 -3.55 3.07 14.66; C83 -3.55 6.16 14.65; Si85 -2.66 4.61 15.25; C120 -2.26 3.34 20.16; Cl121 -2.51 4.13 18.57; Cl122 -3.25 1.88 20.25; Cl123 -2.73 4.46 21.46; Cl124 -0.55 2.92 20.34", "the path's end": "C73 -0.89 4.61 14.66; C82 -3.55 3.08 14.66; C83 -3.55 6.15 14.66; Si85 -2.66 4.61 15.24; C120 -2.68 1.77 19.57; Cl121 -2.66 4.60 17.32; Cl122 -4.01 0.70 19.47; Cl123 -2.84 3.11 20.62; Cl124 -1.13 1.08 19.42"}, "notes_on_the_results": {"doubts": ["It ends on a hexagonally stacked bilayer, which is one of this polytype's two sorts of terrace."]}, "run_times": ["search for the step's paths with the learned potential PET-MAD and D3(BJ) (124 atoms): 1,100 s on 16 vCPUs (AMD EPYC).", "starts for a second search with the learned potential PET-MAD and D3(BJ) (124 atoms): 257 s on 8 vCPUs (AMD EPYC).", "searches for saddles and their ends with a learned potential, and not DFT (124 atoms): 28 s on one shared H100.", "single points on a second search's paths with the learned potential PET-MAD and D3(BJ) (124 atoms): 150 s on 4 vCPUs (AMD EPYC).", "search for the lowest product with the learned potential PET-MAD and D3(BJ) (124 atoms): 186 s on 16 vCPUs (AMD EPYC).", "first guesses at the step's saddles with the learned potential PET-MAD and D3(BJ) (124 atoms): 205 s on 16 vCPUs (AMD EPYC).", "relaxations with a learned potential, and not DFT (120 atoms): 11 s on one shared H100.", "checks of the proposed structures with the learned potential PET-MAD and D3(BJ) (124 atoms): 37 s on 8 vCPUs (AMD EPYC).", "single points of a molecule or a capped cluster in HSE06-D3(BJ), ωB97M-V, r²SCAN+rVV10, in a triple-zeta basis, in PySCF, 5 runs (4 to 18 atoms): 44 to 448 s each on 8 vCPUs (Intel Xeon).", "CCSD(T) of a molecule or a capped cluster in a triple-zeta basis, with MP2 in a quadruple-zeta one, in PySCF, 2 runs (4 to 13 atoms): 119 to 183 s each on 16 vCPUs (AMD EPYC).", "CCSD(T) of a molecule or a capped cluster in a triple-zeta basis, with MP2 in a quadruple-zeta one, in PySCF, 2 runs (5 to 14 atoms): 49 to 92 s each on 8 vCPUs (Intel Xeon).", "CCSD(T) of a molecule or a capped cluster in a triple-zeta basis, with MP2 in a quadruple-zeta one, in PySCF (18 atoms): 3,191 s on 32 vCPUs (AMD EPYC)."]}